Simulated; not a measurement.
{"title": "A matched pair for the selective deposition of Ru: Ru(EtCp)₂, with aniline as the inhibitor, on Ru(0001) and on nitrided HfO₂", "precursor": "Ru(EtCp)₂ [bis(ethylcyclopentadienyl)ruthenium]", "inhibitor": "aniline", "co-reactant": "H₂ [hydrogen]", "series": ["Selective deposition: Ru(EtCp)₂ [bis(ethylcyclopentadienyl)ruthenium], after aniline, on two surfaces. The first is bare Ru(0001), and the second is each member in turn"], "method": "Plane-wave PAW DFT, on periodic slabs. Learned potentials quenched any glass and proposed the poses and paths, and r²SCAN+rVV10 refined the lowest, so it gives the structures, bond lengths and charges. The other functionals' energies are single points on those structures, with hybrids only where the slab has a gap. A lower pose or path may exist, and only a few sorts of first reaction were searched. On a layer those were up to three sorts at what is left of the surface, and one attack on the inhibitor.", "known_errors": "Such calculations failed our test of whether they predict a measured selectivity. A kinetic rule, which we fixed beforehand, turned their energies into a call of growth on one surface, on the other, or with no selectivity. It was right for 22 of 50 published cases (44%), where always saying “no selectivity” is right for 25. Of the 25 selective cases it got 6 and had 3 backwards, and it called 9 of the other 25 selective. Where all the functionals agreed it was right for 19 of 38. On 24 further cases it got 11, as does that same guess. This tests the slabs, the energies and that rule together, and says nothing of any one energy's accuracy. The simpler comparisons of rates that are given here weren't tested themselves, and neither they nor the methods' agreement should be read as a forecast of whether or where a film grows. Each surface is one small, ideal patch, which is taken to stay as it is. A rate is that of the most reactive site that was found, however scarce, so a face with few such sites can seem as reactive as one with many. Steps, grain boundaries, dirt, later reactions, the precursor's decomposition in the gas and the growth of nuclei are left out, so a ratio of first steps' rates isn't a film's selectivity. This method's transition states missed our check against measurements: r²SCAN+rVV10 put 18 of 19, mostly of small molecules on silicon and metals, lower against the gas than experiments do, and was off by 0.38 eV on average (76% of their mean size, or 3.7 decades in a rate at 250 °C), and rev-vdW-DF2 by 0.30 eV (59%). A second check judged r²SCAN+rVV10's mean errors by pass marks that we fixed beforehand. Its measurements are mostly of small molecules, and its desorptions mostly of weakly bound ones, near 200 K. The 55 free-energy barriers to desorption from metals were 22% off, mostly too high, which passes, but is no better than guessing one value for all (rev-vdW-DF2 was 30% off, mostly too low, and misses). Without Au and Ag r²SCAN+rVV10's error is 32%, which would miss. The 31 on bare oxides and graphite were 18% off, which passes (rev-vdW-DF2 was 29% off, and misses). The 20 prefactors of desorption were 1.5 decades off, mostly too high, which only just passes, but is no better than guessing one value for all. The 16 free-energy barriers to a first reaction on metals were 26% off, mostly too low, which misses (rev-vdW-DF2 was 26% off, mostly too low, and misses). The 14 free-energy barriers to a layer's decomposition on metals were 51% off, mostly too high, which misses, and is no better than guessing one value for all (rev-vdW-DF2 was 50% off, and misses). The worst was four times too high, in a perfect layer that left its fragments no free site, and 3 more layers gave no value. The 10 chances that a precursor reacts at a collision were 4.2 decades off, too high in 8, which misses, and is no better than guessing one value for all (rev-vdW-DF2 was 4.0 decades off, too high in 8, and misses). About half of those references are our estimates from the dose that saturates a face, whereas the calculation is for its best site. The 12 chances that H₂ or CH₄ reacts at a collision with a metal were 1.6 decades off, too high in 12, which passes (rev-vdW-DF2 was 1.0 decades off, too high in 10, and passes). The 43 full layers' densities were 27% off, which misses. On metals the outcome was right for 42 of 43 molecules that react on heating, and 18 of 27 that leave whole, which misses. Another 5 of its slowest cases hadn't ended. No rate was checked for a precursor of Mo, Ru or Hf, on a native oxide, or for any precursor on a layer. The nitrided HfO₂ slab isn't in its lowest form. The values here count from the slab as it was prepared, unless they say otherwise. We didn't test whether a state has taken a lower form.", "definitions": "Energies are electronic ones, in eV, with no zero-point term. A binding energy, a top and a reaction energy count from the surface and the molecule apart, and are negative where they lie lower. A reaction's top is its highest saddle, or what stands in for one, and its products may lie higher still. Its barrier is that top above the whole molecule's bound state, as it's given. No barrier was searched between that state and the gas or a path's start, so the desorption barrier is taken as the binding's size. A reaction's values are those of the site where its path was followed, and its product may lie lower at another. A table of the fastest reaction's rates takes each method's own fastest at each temperature. But on a layer each reaction's way in from the gas was followed too, and gives the top where it's the harder step. A layer's loss counts from the intact layer, with any co-reactant apart. It's that of one of the better-held molecules, so a weaker one may go sooner, and the last ones later. A method that has no value for it is given r²SCAN+rVV10's in the fates. Those and the uptakes are a freshly dosed layer's, before any co-reactant. A star marks what is bound to the surface, and ·H a molecule or ligand that has taken up a hydrogen.", "rates": {"about": "Rates are by transition-state theory, from each named method's energies on r²SCAN+rVV10's structures, with a value for each temperature. The spread is the range of the methods' logarithms. rev-vdW-DF2 and optB88-vdW are close kin, so their agreement shows little. Gases are ideal, with their translation, rigid rotation, symmetry number and spin. Calculated vibrations are r²SCAN+rVV10's harmonic ones, of the whole molecule and of the surface's light atoms that it engages. A small imaginary one counts as real, and any under 50 cm⁻¹ is raised to that. Estimated vibrations come from a rule of ours, which turns a gas's rigid motions into soft vibrations and is fitted to calculated ones, so their prefactors are only typical ones. On 919 calculated states, most of them outside that fit, it misses the free energy's thermal part by 12% on average (about 13-fold in a rate at 280 °C), and by far more with bulky ligands, so it's shifted to match a like calculated state where there is one. For a bulky precursor that is bonded or reacting on an insulator's layer, that shift instead comes from fits of ours to how tightly its structure is held, made on about 4,000 calculated states. With each face left out in turn, they miss those states' thermal part by 5% on average (about threefold in a rate at 250 °C). They're less sure in the most crowded states, and at a top that is no saddle. On a conductor's layer the same fits are used, and are less sure, since they were made on insulators. They're corrected there by half of their mean miss on the clean face, for that precursor or else for others. Every site is taken to cover 0.2 nm², to match the calculated one, to ignore its neighbours and to trap each molecule that strikes it while it's empty. Desorption follows from that by detailed balance. “At once” marks a constant over kT/h, about 10¹³ s⁻¹, where this theory fails and no spread is given. A reaction's rate is how fast an unreacted site is converted for good, if that were its only reaction. A product can fall back until its by-product leaves, or until a further step uses it up, which is assumed to take a second. Only the time that a site spends unreacted is counted, so a rate can exceed that step's. A layer's group that leaves as a molecule counts as lost only once it's in the gas. An H atom that splits off an arriving molecule on a metal is assumed not to return. The rate includes the wait for a molecule, so it can't exceed the collisions, and methods that all reach that limit may still differ on the barrier. Tunnelling, other conformers and a weakly bound molecule's free gliding are left out, so the spread isn't the whole error. These are single steps on an ideal face, and not rates of growth.", "celsius": [150, 250, 350], "pressures_Pa": {"precursor": 10, "inhibitor": 100, "co-reactant": 100}}, "surfaces": {"Ru(0001)": {"is": "bare Ru(0001)", "work_function_eV": {"r²SCAN+rVV10": 5.15}}, "nitrided HfO₂": {"is": "aminated monoclinic HfO₂(001), with 3.8 bridging NH₂ and 3.8 bridging OH per nm²", "slab's_band_edges_from_the_vacuum_eV": {"r²SCAN+rVV10": {"highest_filled": -6.02, "lowest_empty": -1.75}, "HSE06-D3(BJ)": {"highest_filled": -6.7, "lowest_empty": -1.33}}}}, "precursor_on_the_clean_surfaces": {"Ru(0001)": {"doubts": ["Some of these results are doubtful; see the notes after them."], "whole_molecule": {"held_by": "3 bonds between its Ru and the face's Ru and 5 bonds between its C and the face's Ru", "shortest_distances_Å": {"its Ru to the face's Ru": 2.56, "its C to the face's Ru": 2.14}, "its_most_stretched_bond": "Ru–C, by 114%", "bader_charge_of_the_bound_molecule_e": -0.38, "binding_energy_eV": {"r²SCAN+rVV10": -3.15, "rev-vdW-DF2": -2.7, "optB88-vdW": -2.62, "spread": "0.53 eV (17%)"}, "vibrations": "calculated", "desorption": {"log10_prefactor_per_second_at_250_C": 18.1, "log10_rate_constant_per_second": {"r²SCAN+rVV10": [-20.3, -13.0, -8.0], "rev-vdW-DF2": [-15.0, -8.6, -4.3], "optB88-vdW": [-14.0, -7.9, -3.7], "spread": [6.3, 5.1, 4.3]}}}, "fastest_reaction_by_r²SCAN+rVV10_at_250_C": {"equation": "Ru(EtCp)₂ → C₁₄H₁₇Ru* + H*, by C–H scission", "doubts": ["Its top is the highest structure on the lowest way through all that DFT's search calculated, and may be no true saddle.", "Some of these results are doubtful; see the notes after them."], "sort": "scission of one of its C–H bonds", "lengths_at_its_top_Å": {"C–H, parting": 1.44}, "bader_charge_of_the_gas's_atoms_at_its_end_e": -0.59, "reaction_energy_eV": {"r²SCAN+rVV10": -3.94, "rev-vdW-DF2": -3.44, "optB88-vdW": -3.31, "spread": "0.63 eV (16%)"}, "vibrations": "calculated", "log10_prefactor_per_second_at_250_C": 13.0, "notes_on_the_results": {"doubts": ["An approximate top stands in for its transition state, so its rate is rough.", "On its path the molecule comes near its periodic image, so the values include that contact."]}}, "other_reactions": [{"equation": "Ru(EtCp)₂ → Ru(EtCp)* + EtCp*", "no_result": "DFT followed it, but its top, its product or its rate was unsound, so its values are left out. As calculated it wasn't clearly faster than those that are given, though it might be."}], "notes_on_the_results": {"doubts": ["The bound molecule comes within 2.3 Å of its periodic image, so its energy includes that contact.", "The bound molecule has a bond far longer than in the gas (Ru–C, by 114%), so it's only loosely called whole. Its binding, and the barriers that count from it, are those of a molecule that has already opened or partly come apart."]}}, "nitrided HfO₂": {"cell": "1.06 nm², 128 atoms before the gas, 1×1 k-points and 540 eV", "doubts": ["Some of these results are doubtful; see the notes after them."], "whole_molecule": {"held_by": "no bond or hydrogen bond, going by distances", "shortest_distances_Å": {"its H to the face's O": 2.24}, "bader_charge_of_the_bound_molecule_e": 0.0, "binding_energy_eV": {"r²SCAN+rVV10": -0.99, "rev-vdW-DF2": -0.81, "optB88-vdW": -1.12, "HSE06-D3(BJ)": -1.2, "ωB97M-V": -1.11, "spread": "0.39 eV (39%)"}, "vibrations": "calculated", "desorption": {"log10_prefactor_per_second_at_250_C": 17.9, "log10_rate_constant_per_second": {"r²SCAN+rVV10": [7.3, 9.4, 10.7], "rev-vdW-DF2": [9.4, 11.1, 12.1], "optB88-vdW": [5.8, 8.1, 9.7], "HSE06-D3(BJ)": [4.8, 7.4, 9.0], "ωB97M-V": [5.9, 8.2, 9.8], "spread": [4.6, 3.7, 3.1]}}}, "fastest_reaction_by_r²SCAN+rVV10_at_250_C": {"equation": "O–H* + Ru(EtCp)₂ → O–Ru(EtCp)* + EtCpH", "doubts": ["Some of these results are doubtful; see the notes after them."], "sort": "exchange of its EtCp with the face's O–H", "lengths_at_its_top_Å": {"O–H, parting": 1.18, "H–C, forming": 1.47, "Ru–O, forming": 2.22}, "reaction_energy_with_the_by_product_in_the_gas_eV": {"r²SCAN+rVV10": 1.53, "rev-vdW-DF2": 1.51, "optB88-vdW": 1.25, "HSE06-D3(BJ)": 1.44, "ωB97M-V": 1.56, "spread": "0.31 eV (20%)"}, "desorption_barrier_of_the_by_product_eV": {"r²SCAN+rVV10": 0.97, "rev-vdW-DF2": 0.8, "optB88-vdW": 0.99, "HSE06-D3(BJ)": 0.83, "ωB97M-V": 0.89, "spread": "0.19 eV (20%)"}, "vibrations": "calculated", "log10_prefactor_per_second_at_250_C": 13.2, "notes_on_the_results": {"doubts": ["A stretch of its way has no located saddle, and a higher one may lie there.", "On its path the molecule comes near its periodic image, so the values include that contact."]}}, "other_reactions": [{"equation": "N–H* + Ru(EtCp)₂ → N–Ru(EtCp)* + EtCpH", "r²SCAN+rVV10": {"reaction_energy_with_the_by_product_in_the_gas_eV": 1.72}}, {"equation": "Ru(EtCp)₂ → Ru(EtCp)* + EtCp*", "doubts": ["Some of these results are doubtful; see the notes after them."], "r²SCAN+rVV10": {"reaction_energy_eV": 1.92}, "notes_on_the_results": {"doubts": ["At 250 °C its product mostly falls back.", "On its path the molecule comes near its periodic image, so the values include that contact.", "Its reaction energy is that of a lower form of the product, to which no way was calculated."]}}], "notes_on_the_results": {"doubts": ["The bound molecule comes within 2.9 Å of its periodic image, so its energy includes that contact."]}}}, "inhibitor_on_the_clean_surfaces": {"Ru(0001)": {"whole_molecule": {"held_by": "3 bonds between its C and the face's Ru and 1 bond between its N and the face's Ru", "shortest_distances_Å": {"its C to the face's Ru": 2.15, "its N to the face's Ru": 2.21}, "its_most_stretched_bond": "C–C, by 4%", "bader_charge_of_the_bound_molecule_e": -0.29, "binding_energy_eV": {"r²SCAN+rVV10": -3.48, "rev-vdW-DF2": -3.03, "optB88-vdW": -2.75, "spread": "0.73 eV (21%)"}, "vibrations": "calculated", "desorption": {"log10_prefactor_per_second_at_250_C": 19.0, "log10_rate_constant_per_second": {"r²SCAN+rVV10": [-22.2, -14.3, -8.9], "rev-vdW-DF2": [-16.8, -10.0, -5.3], "optB88-vdW": [-13.5, -7.2, -3.0], "spread": [8.7, 7.1, 5.9]}}}, "fastest_reaction_by_r²SCAN+rVV10_at_250_C": {"equation": "aniline → NHPh* + H*, by N–H scission", "doubts": ["Some of these results are doubtful; see the notes after them."], "sort": "scission of its N–H bond", "lengths_at_its_top_Å": {"N–H, parting": 1.45}, "bader_charge_of_the_gas's_atoms_at_its_end_e": -1.01, "reaction_energy_eV": {"r²SCAN+rVV10": -3.47, "rev-vdW-DF2": -3.03, "optB88-vdW": -2.73, "spread": "0.74 eV (21%)"}, "vibrations": "calculated and estimated", "log10_prefactor_per_second_at_250_C": 13.3, "notes_on_the_results": {"doubts": ["By r²SCAN+rVV10 at 250 °C its H could return within a second, so its rate holds only if that H is carried off.", "Its reaction energy is that of a lower form of the product, to which no way was calculated."]}}, "other_reactions": [{"equation": "aniline → C₆H₆N* + H*, by C–H scission", "r²SCAN+rVV10": {"reaction_energy_eV": -3.14}}]}, "nitrided HfO₂": {"cell": "1.06 nm², 128 atoms before the gas, 1×1 k-points and 540 eV", "whole_molecule": {"held_by": "1 bond between its N and the face's Hf and 1 hydrogen bond between its H and the face's O", "shortest_distances_Å": {"its N to the face's Hf": 2.55, "its H to the face's O": 2.04}, "bader_charge_of_the_bound_molecule_e": 0.04, "binding_energy_eV": {"r²SCAN+rVV10": -1.02, "rev-vdW-DF2": -0.82, "optB88-vdW": -0.99, "HSE06-D3(BJ)": -1.09, "ωB97M-V": -1.11, "spread": "0.29 eV (28%)"}, "vibrations": "calculated", "desorption": {"log10_prefactor_per_second_at_250_C": 17.8, "log10_rate_constant_per_second": {"r²SCAN+rVV10": [7.1, 9.2, 10.6], "rev-vdW-DF2": [9.5, 11.1, 12.1], "optB88-vdW": [7.5, 9.5, 10.8], "HSE06-D3(BJ)": [6.2, 8.5, 9.9], "ωB97M-V": [6.1, 8.3, 9.8], "spread": [3.4, 2.8]}}}, "fastest_reaction_by_r²SCAN+rVV10_at_250_C": {"equation": "NH₂* + aniline → NHPh* + NH₃", "doubts": ["Its top is the highest structure on the lowest way through all that DFT's search calculated, and may be no true saddle.", "Some of these results are doubtful; see the notes after them."], "sort": "condensation of its N–H with the face's N–H group", "lengths_at_its_top_Å": {"N–H, parting": 1.39, "H–N, forming": 1.23, "Hf–N, forming": 2.32}, "the_same_with_the_product_settled_to_a_lower_form_which_the_rates_do_not_use_eV": {"r²SCAN+rVV10": -0.03, "rev-vdW-DF2": 0.01, "optB88-vdW": -0.08, "HSE06-D3(BJ)": -0.16, "ωB97M-V": -0.08, "spread": "0.17 eV"}, "vibrations": "calculated", "log10_prefactor_per_second_at_250_C": 13.1, "notes_on_the_results": {"doubts": ["An approximate top stands in for its transition state, so its rate is rough."]}}, "other_reactions": [{"equation": "aniline → NHPh* + H*, by N–H scission", "r²SCAN+rVV10": {"reaction_energy_eV": -0.46}, "notes_on_the_results": {"doubts": ["At 250 °C its product mostly falls back."]}}]}}, "inhibitor_layers": {"Ru(0001)": {"form": "a layer of C₆H₆N from aniline, held by N–Ru and C–Ru bonds (aniline → C₆H₆N* + ½ H₂)", "molecules_in_the_cell": 3, "molecules_per_nm2": 1.9, "height_Å": 2.6, "bonds_to_the_face": {"N–Ru": {"for_each_molecule": 1.0, "mean_Å": 2.14}, "C–Ru": {"for_each_molecule": 4.7, "mean_Å": 2.28}}, "share_of_the_face_hidden_from_above": 0.74, "widest_opening_from_above_Å": 3.6, "widest_opening_with_one_missing_Å": 6.8, "energy_of_adding_the_first_eV": {"r²SCAN+rVV10": -2.85, "rev-vdW-DF2": -2.47, "optB88-vdW": -2.26, "spread": "0.59 eV (21%)"}, "loss_by_H₂": {"equation": "C₆H₆N* + H₂ → aniline + H*", "doubts": ["Some of these results are doubtful; see the notes after them."], "note": "In r²SCAN+rVV10 its top is crossed far faster than this, and the rate is set by the escape of what leaves.", "reaction_energy_with_the_by_product_adsorbed_eV": {"rev-vdW-DF2": -0.86, "optB88-vdW": -0.77}, "reaction_energy_with_the_by_product_in_the_gas_eV": {"r²SCAN+rVV10": 1.84, "rev-vdW-DF2": 1.58, "optB88-vdW": 1.45, "spread": "0.39 eV (21%)"}, "vibrations": "calculated", "log10_rate_per_molecule_per_second": {"r²SCAN+rVV10": [-14.5, -9.3, -6.3], "rev-vdW-DF2": [-10.7, -6.8, -4.2], "optB88-vdW": [-9.2, -5.6, -3.2], "spread": [5.3, 3.7, 3.1]}, "notes_on_the_results": {"doubts": ["The layer is crowded, in that its weakest molecule gains 0.5 eV less than a lone one in r²SCAN+rVV10. Any one molecule's loss can relieve that, so a fast loss may only thin the layer."]}}}, "nitrided HfO₂": {"form": "a layer of C₆H₆N from aniline, held by N–Hf bonds, in place of some of the face's NH₂ (aniline + NH₂* → C₆H₆N* + NH₃)", "molecules_in_the_cell": 4, "molecules_per_nm2": 3.8, "height_Å": 5.1, "bonds_to_the_face": {"N–Hf": {"for_each_molecule": 2.0, "mean_Å": 2.28}}, "share_of_the_face_hidden_from_above": 0.88, "widest_opening_from_above_Å": 0.9, "widest_opening_with_one_missing_Å": 4.9, "face's_protons_left_in_the_cell": {"O–H": 4}, "energy_of_adding_the_first_eV": {"r²SCAN+rVV10": -0.04, "rev-vdW-DF2": 0.01, "optB88-vdW": -0.08, "HSE06-D3(BJ)": -0.16, "ωB97M-V": -0.08, "spread": "0.17 eV"}, "loss_by_heat": {"equation": "C₆H₆N* + H* → aniline", "note": "In r²SCAN+rVV10 its top is crossed far faster than this, and the rate is set by the escape of what leaves.", "reaction_energy_with_the_by_product_adsorbed_eV": {"r²SCAN+rVV10": 0.03, "rev-vdW-DF2": -0.06, "optB88-vdW": -0.12, "HSE06-D3(BJ)": 0.1, "ωB97M-V": -0.03, "spread": "0.22 eV"}, "reaction_energy_with_the_by_product_in_the_gas_eV": {"r²SCAN+rVV10": 1.73, "rev-vdW-DF2": 1.43, "optB88-vdW": 1.64, "HSE06-D3(BJ)": 1.88, "ωB97M-V": 1.82, "spread": "0.45 eV (26%)"}, "vibrations": "calculated", "log10_rate_per_molecule_per_second": {"r²SCAN+rVV10": [-1.4, 4.8], "rev-vdW-DF2": [1.6, 4.7, 6.8], "optB88-vdW": [-1.7, 2.1, 4.6], "HSE06-D3(BJ)": [-3.1, 1.0, 3.7], "ωB97M-V": [-2.9, 1.1, 3.8]}}}}, "precursor_on_a_full_layer": {"Ru(0001)": {"cell": "1.57 nm², with 139 atoms in the slab and its layer, 2×2 k-points and a cutoff of 510 eV", "not_searched": ["No further reaction was searched, since in the learned potential the precursor reacts freely with the face itself."], "whole_molecule": {"held_by": "no bond or hydrogen bond, going by distances", "shortest_distances_Å": {"its H to the face's Ru": 2.76}, "height_of_its_Ru_above_the_undisturbed_layer's_highest_heavy_atom_Å": 3.2, "bader_charge_of_the_bound_molecule_e": -0.05, "binding_energy_eV": {"r²SCAN+rVV10": -1.04, "rev-vdW-DF2": -0.87, "optB88-vdW": -1.16, "spread": "0.29 eV (28%)"}, "vibrations": "estimated", "desorption": {"log10_prefactor_per_second_at_250_C": 18.2, "log10_rate_constant_per_second": {"r²SCAN+rVV10": [7.2, 9.3, 10.8], "rev-vdW-DF2": [9.2, 11.0, 12.1], "optB88-vdW": [5.8, 8.2, 9.8], "spread": [3.4, 2.8]}}}, "fastest_reaction_by_r²SCAN+rVV10_at_250_C": {"equation": "Ru(EtCp)₂ → C₁₄H₁₇Ru* + H*, by C–H scission", "doubts": ["Some of these results are doubtful; see the notes after them."], "sort": "scission of one of its C–H bonds", "lengths_at_its_top_Å": {"C–H, parting": 1.45}, "reaction_energy_eV": {"r²SCAN+rVV10": -1.58, "rev-vdW-DF2": -1.19, "optB88-vdW": -1.29, "spread": "0.39 eV (25%)"}, "vibrations": "estimated", "log10_prefactor_per_second_at_250_C": 12.8, "notes_on_the_results": {"doubts": ["By r²SCAN+rVV10 at 250 °C its H could return within a second, so its rate holds only if that H is carried off."]}}}, "nitrided HfO₂": {"note": "These take the layer as given, though r²SCAN+rVV10 doesn't show it to stay at 250 or 350 °C.", "cell": "1.06 nm², with 168 atoms in the slab and its layer, 1×1 k-points and a cutoff of 540 eV", "doubts": ["Some of these results are doubtful; see the notes after them."], "not_searched": ["The layer leaves no site for exchange of its EtCp with the face's N–H.", "The clean face's reaction Ru(EtCp)₂ → Ru(EtCp)* + EtCp* wasn't searched here."], "whole_molecule": {"held_by": "no bond or hydrogen bond, going by distances", "shortest_distances_Å": {"its C to an inhibitor's H": 2.62}, "height_of_its_Ru_above_the_undisturbed_layer's_highest_heavy_atom_Å": 2.8, "bader_charge_of_the_bound_molecule_e": 0.01, "binding_energy_eV": {"r²SCAN+rVV10": -0.59, "rev-vdW-DF2": -0.49, "optB88-vdW": -0.76, "HSE06-D3(BJ)": -0.64, "ωB97M-V": -0.72, "spread": "0.27 eV (46%)"}, "vibrations": "estimated", "desorption": {"log10_rate_constant_per_second": {"r²SCAN+rVV10": [12.6, "at once", "at once"], "rev-vdW-DF2": ["at once", "at once", "at once"], "optB88-vdW": [10.5, 12.0, 13.0], "HSE06-D3(BJ)": [11.9, "at once", "at once"], "ωB97M-V": [11.0, 12.4, "at once"]}}}, "notes_on_the_results": {"doubts": ["The bound precursor comes within 2.8 Å of its periodic image, so its energy includes that contact."]}}}, "precursor_on_a_layer_with_one_molecule_missing": {"Ru(0001)": {"cell": "1.57 nm², with 126 atoms in the slab and its layer, 2×2 k-points and a cutoff of 510 eV", "not_searched": ["No further reaction was searched, since in the learned potential the precursor reacts freely with the face itself."], "whole_molecule": {"held_by": "bonding of its Ru to the face's Ru and bonding of its C to the face's Ru", "shortest_distances_Å": {"its C to the face's Ru": 2.17, "its Ru to the face's Ru": 2.52}, "height_of_its_Ru_above_the_undisturbed_layer's_highest_heavy_atom_Å": 0.0, "bader_charge_of_the_bound_molecule_e": -0.59, "binding_energy_eV": {"r²SCAN+rVV10": -1.99, "rev-vdW-DF2": -1.62, "optB88-vdW": -1.64, "spread": "0.37 eV (19%)"}, "vibrations": "estimated", "desorption": {"log10_prefactor_per_second_at_250_C": 19.0, "log10_rate_constant_per_second": {"r²SCAN+rVV10": [-4.4, 0.1, 3.1], "rev-vdW-DF2": [0.0, 3.7, 6.1], "optB88-vdW": [-0.2, 3.5, 6.0], "spread": [4.4, 3.6, 3.0]}}}, "fastest_reaction_by_r²SCAN+rVV10_at_250_C": {"equation": "Ru(EtCp)₂ → C₁₄H₁₇Ru* + H*, by C–H scission", "sort": "scission of one of its C–H bonds", "lengths_at_its_top_Å": {"C–H, parting": 1.45}, "reaction_energy_eV": {"r²SCAN+rVV10": -2.4, "rev-vdW-DF2": -1.94, "optB88-vdW": -1.83, "spread": "0.57 eV (24%)"}, "vibrations": "estimated", "log10_prefactor_per_second_at_250_C": 12.6}}, "nitrided HfO₂": {"note": "These take the layer as given, though r²SCAN+rVV10 doesn't show it to stay at 250 or 350 °C.", "cell": "1.06 nm², with 158 atoms in the slab and its layer, 1×1 k-points and a cutoff of 540 eV", "not_searched": ["The clean face's reaction Ru(EtCp)₂ → Ru(EtCp)* + EtCp* wasn't searched here."], "whole_molecule": {"held_by": "no bond or hydrogen bond, going by distances", "shortest_distances_Å": {"its H to the face's O": 2.34}, "height_of_its_Ru_above_the_undisturbed_layer's_highest_heavy_atom_Å": -0.3, "bader_charge_of_the_bound_molecule_e": -0.02, "binding_energy_eV": {"r²SCAN+rVV10": -1.17, "rev-vdW-DF2": -0.97, "optB88-vdW": -1.42, "HSE06-D3(BJ)": -1.25, "ωB97M-V": -1.44, "spread": "0.47 eV (40%)"}, "vibrations": "estimated", "desorption": {"log10_prefactor_per_second_at_250_C": 18.2, "log10_rate_constant_per_second": {"r²SCAN+rVV10": [5.7, 8.1, 9.7], "rev-vdW-DF2": [8.1, 10.0, 11.3], "optB88-vdW": [2.7, 5.7, 7.7], "HSE06-D3(BJ)": [4.6, 7.3, 9.0], "ωB97M-V": [2.4, 5.4, 7.5], "spread": [5.7, 4.6, 3.8]}}}, "other_reactions": [{"equation": "O–H* + Ru(EtCp)₂ → O–Ru(EtCp)* + EtCpH", "doubts": ["Some of these results are doubtful; see the notes after them."], "r²SCAN+rVV10": {"reaction_energy_with_the_by_product_in_the_gas_eV": 1.35}, "notes_on_the_results": {"doubts": ["Other bonds changed too, or an inhibitor was pushed up, and the energies include that."]}}, {"equation": "[C₆H₅N]H* + Ru(EtCp)₂ → [C₆H₅N]Ru(EtCp)* + EtCpH, where the inhibitor's group is in square brackets", "doubts": ["Its way in between the inhibitors wasn't followed all the way from the gas, and may have a higher point."], "r²SCAN+rVV10": {"reaction_energy_with_the_by_product_in_the_gas_eV": 1.61}}]}}, "comparison": {"about": "These are calculated steps on ideal slabs, and no forecast of whether or where a film grows, even where the methods agree. A rule that we built on such steps called 22 of 50 published cases of selective deposition rightly (44%), where always saying “no selectivity” gets 25. What follows comes from the same states as the rates above. The precursor's uptake is how often an empty site gains it for at least a second. Where the bound molecule stays that long, every collision is assumed to count, less any that a calculated saddle before that state turns back. Otherwise it's the collisions times the chance of its likeliest reaction that leaves its central atom there. It has a range where a product can fall back or carry that atom off, or where the whole molecule, if it ignored its neighbours, would fill most sites but leaves within a second, as the further step that uses that state up takes a second or no time. Where r²SCAN+rVV10 has a by-product leave within that second, its calculated exit is the further step, and gives no range. By our own criterion the inhibitor stays where a lone molecule takes the layer's form within 100 s at 100 Pa, and then can't return to the gas within a second. A form that loses an H to a metal, or an acidic one to a bare metallic nitride's N or a metal's adsorbed O (whose hop to the metal is assumed), stays instead unless it's over 0.2 eV uphill in free energy, with that H adsorbed or gone as H₂ at 0.1 Pa, and always where we lack the H's energy. The layer is then taken to be complete, unless heat removes one of its molecules, or takes one over the top of a scission on a metal (other than a β hydrogen's), within a second, which may only thin it, and the precursor then has no rate. Nor has it where a form that wouldn't last crosses such a top, or loses one of two fragments other than H, sooner than it returns to the gas. Otherwise, where no form stays the surface is taken to be clean, though a few molecules may still break there, and where only another form does, whose layer wasn't calculated, the precursor has no rate. A layer is full by our own cut-off on what a further molecule gains, and a missing molecule's site is as it was before the inhibitor came. Further bonds, cross-links and reactions of a molecule's leftover ligands are left out, and only a few sorts of loss were searched. A form that has given off a by-product is assumed not to return, though on a hydroxylated oxide it might, by taking a neighbouring OH's proton.", "the_inhibitor's_fate": {"Ru(0001)": {"note": "These leave out its decomposition, which has no calculated rate.", "r²SCAN+rVV10": ["stays unless it decomposes", "stays unless it decomposes", "stays unless it decomposes"], "rev-vdW-DF2": ["stays unless it decomposes", "stays unless it decomposes", "stays unless it decomposes"], "optB88-vdW": ["stays unless it decomposes", "stays unless it decomposes", "stays unless it decomposes"]}, "nitrided HfO₂": {"r²SCAN+rVV10": ["stays", "thins or decomposes", "thins or decomposes"], "rev-vdW-DF2": ["thins or decomposes", "thins or decomposes", "thins or decomposes"], "optB88-vdW": ["stays but takes a proton back", "thins or decomposes", "thins or decomposes"], "HSE06-D3(BJ)": ["stays", "thins or decomposes", "thins or decomposes"], "ωB97M-V": ["stays but takes a proton back", "thins or decomposes", "thins or decomposes"]}}, "log10_of_the_precursor's_uptake_on_Ru(0001)_over_that_on_nitrided HfO₂": {"without the inhibitor": {"r²SCAN+rVV10": [20.6, 17.6, 15.5], "rev-vdW-DF2": [22.8, 19.3, 17.0], "optB88-vdW": [18.0, 15.5, 13.7], "spread": [4.8, 3.8, 3.3]}}, "at_250_C": {"the inhibitor": "By r²SCAN+rVV10, on Ru(0001) the inhibitor stays unless it decomposes, and on nitrided HfO₂ it thins or decomposes. On Ru(0001) one more molecule would still lower the free energy, by about 0.2 eV, so a real layer may be denser, and may block better. On Ru(0001) no rate is given for the layer's loss by heat. On nitrided HfO₂ the inhibitor's own barrier is rough, as its top is no saddle. On nitrided HfO₂ heat removes a better-held molecule of the layer in about 10^-2 s (C₆H₆N* + H* → aniline, +1.7 eV). What that leaves can differ from the calculated gap. The film's own surface is like Ru(0001), so in this model further doses of the inhibitor would fare on the film as they do there.", "without the inhibitor": "By r²SCAN+rVV10, on Ru(0001) the precursor binds by 3.2 eV and stays, and is assumed to be taken up at every collision, which is an upper limit, as any barrier on its way in is left out. On Ru(0001) its bound state already has a bond far longer than in the gas, and so is partly reacted. On nitrided HfO₂ the precursor is taken up by reacting (O–H* + Ru(EtCp)₂ → O–Ru(EtCp)* + EtCpH), at under 10^-10 s⁻¹. On nitrided HfO₂ part of that reaction's way has no calculated top, so the rate may be too high. Its calculated uptake is at least tenfold faster on Ru(0001) by all 3 methods."}}, "run_times": {"about": "Measured hours of all the calculations that this pair draws on, most of which other records share. A card is a GPU.", "programs": ["dft", "dft", "PET-MAD-S 1.6.0", "dft-python", "simple-dftd3 1.7"], "r²SCAN+rVV10": {"core_hours": 2034.0, "card_hours": 0.26}, "rev-vdW-DF2": {"core_hours": 176.76}, "optB88-vdW": {"core_hours": 179.31}, "HSE06-D3(BJ)": {"core_hours": 264.94}, "ωB97M-V": {"core_hours": 757.81, "card_hours": 0.01}, "searches, and other runs": {"core_hours": 831.95, "card_hours": 0.36}}}